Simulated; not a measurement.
{"formula": "CoSn2", "space_group": "I4/mcm", "property": "dilute substitutional solute", "of": {"solute": "Mn"}, "method": {"name": "r²SCAN supercell, relaxed in a fixed cell and corrected for its strain", "program": "dft", "known_error": "In pure non-magnetic metals, plain r²SCAN missed 22 measured heats of solution by 0.13 eV on average and up to 0.5, 32 changes of volume by 0.6 Å³ and up to 3.8, with transition metals' the worst, and 18 bindings with a vacancy by 0.07 eV and up to 0.2, and all three heats at saturation were 0.3 to 0.7 eV too high; no compound was checked; no magnet was checked in this functional."}, "notes": ["One atom of Mn took the place of one of Co or Sn in an antiferromagnetic supercell of 48 atoms that repeats every 10.5 Å, and the atoms were relaxed in the fixed cell. Each of two unlike sites was calculated.", "The values leave out spin–orbit coupling.", "The remaining notes are on the crystal's structure and ground state.", "A real form can lie above another if it is made at high pressure or temperature. DFT can also misrank two forms, as r²SCAN puts rutile above anatase, and hcp Co above bcc.", "r²SCAN puts the magnetic metals Cr, Fe and Co too low in energy beside many of their compounds, so one that has been made can seem unstable, most of all where that element is among its competing phases. r²SCAN puts grey tin, the reference for Sn, about 0.1 eV per atom too far below white tin, the metal (against the real difference in Mehl et al., arXiv:2010.07168). So a metal's formation energy can be about 0.1 eV too high for each Sn atom, as our fit to measured intermetallics also finds, with a wide scatter. That changes its energy above the hull only where elemental Sn is a competing phase.", "r²SCAN can give a metal moments that are too large, or that the real one lacks, and can choose the wrong order."], "caution": "Some of these results are doubtful; see the notes after them.", "values": {"heat_of_solution_from_its_element_eV": null, "heat_of_solution_at_saturation_eV": null, "change_of_volume_Å3_per_solute_atom": null}, "structure": {"cell": {"a": 6.32, "c": 5.452}, "sites": [["Co", "4a", 0, 0, 0.25], ["Sn", "8h", 0.1671, 0.6671, 0]], "relaxed_in": "r²SCAN", "starting_structure": "a measured one from the Crystallography Open Database"}, "ground_state": {"method": "r²SCAN", "program": "dft", "energy_above_hull_meV_per_atom": 112, "magnetic_order": "antiferromagnetic"}, "notes_on_the_results": {"notes": ["With the Mn on Co, a check fails. It changes the moments of atoms over 5.2 Å away by up to 1.1 μB, so the supercell has left the crystal's magnetic state. So the numbers below are only as calculated, and none counts as a value.", "Its heat of solution on Co is −0.21 eV, counted from antiferromagnetic δ-Mn (space group Im-3m, lower in r²SCAN than its usual form), so dissolving it gives off heat. By these energies the host lies above a mixture of other phases, and so can't grow in equilibrium. The conditions that those would set stand in for its growth, with a chemical potential, counted from the element at 0 K, of 0.00 eV for Co. The heat would be −0.14 eV on Sn. At saturation the heat on Co is 0.32 eV, with chemical potentials, counted from the elements at 0 K, of −0.53 eV for Mn and 0.00 eV for Co, in equilibrium with elemental Co, elemental Sn and solid Co₂MnSn from the Materials Project. The higher the heat at saturation, the less dissolves. The host lies 112 meV per atom above its competing phases of other formulas, and is taken as level with them for the chemical potentials, which is a convention: setting them by the host and some of those phases could move a heat by many times that much.", "With the Mn on Co, relaxing moves the nearest atoms: 8 Sn by 0.08 Å outwards; 2 Co by 0.12 Å inwards. The Mn stays on the site, and as nearest neighbours has 2 Co at 2.60 Å and 8 Sn at 2.80 Å. By the cell's stress and the host's bulk modulus, each atom of Mn would swell the crystal by 10.0 Å³, or 55% of a mean atom's volume. For the fixed cell's strain, 0.02 eV has been taken off its energy there. The Mn has a moment of 3.38 μB. A real solute's may fluctuate or be screened, which this calculation can't show, and its size and heat depend on it. The cell has a net moment of 2.26 μB, along the solute's.", "On Sn the Mn would change the volume by −4.7 Å³, has a moment of 4.10 μB, and has 4 Co at 2.68 to 2.78 Å and 5 Sn at 2.92 to 3.14 Å.", "No site between the atoms was calculated. Each cell was relaxed again after the Mn had been pushed 0.3 Å off its place, so that no symmetry could hold it. That gained no more than 0.02 eV. A lower form may still have been missed. Zero-point motion and the entropy of vibrations are left out.", "The remaining notes are on the crystal's structure and ground state.", "Another structure of this formula, one built by analogy with a form of IrSn₂, in space group Fm-3m, lies 55 meV per atom below the crystal."]}, "run_times": {"this_property": ["Choice of a supercell: 3 s on 16 vCPUs (AMD EPYC).", "r²SCAN single point (12 atoms, 768 k-points, spin-polarised): 14 s on 16 vCPUs (AMD EPYC).", "r²SCAN single point, 8 runs (spin-polarised): from 18 s (12 atoms, 768 k-points) to 6.7 min (48 atoms, 192 k-points) on 16 vCPUs (AMD EPYC), summing to 16 min.", "r²SCAN relaxation in a fixed cell, 6 runs (48 atoms, 3×3×3 k-mesh, spin-polarised): from 85 s (4 steps) to 4.8 min (5 steps) on 16 vCPUs (AMD EPYC), summing to 18 min.", "Together these used 9.1 vCPU-hours.", "Its runs, timed or not, include those on the perfect crystal, but not any shared ones behind its elements' energies and its competing phases."]}}